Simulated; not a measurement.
{"formula": "Mg4CdS5", "space_group": "P3m1", "property": "spin–orbit splittings at the band edges", "method": {"name": "r²SCAN with spin–orbit coupling", "program": "dft", "known_error": "In our tests on 11 semiconductors with no atom heavier than tellurium, r²SCAN's split-off energies were typically 5% under the measured ones (in Carrier and Wei, arXiv:cond-mat/0403409), while its gaps are usually too narrow, and its spin splittings have had only one test against measurement (Sakano et al., arXiv:1205.3005)."}, "notes": ["The bands, and so the gap, were made self-consistent with spin–orbit coupling, with no atom moved.", "The remaining notes are on the crystal's structure and ground state.", "The gap in r²SCAN is typically 20 to 30% too narrow, by our tests."], "values": {"r²SCAN_gap_without_the_coupling_eV": 2.7, "r²SCAN_gap_with_the_coupling_eV": 2.68, "valence_top_at": "Γ", "conduction_bottom_at": "Γ", "valence_spin_splitting_meV": 0, "valence_spin_splitting_coefficient_α_eV_Å": "under 0.05", "conduction_spin_splitting_meV": 0, "conduction_spin_splitting_coefficient_α_eV_Å": "under 0.05"}, "structure": {"cell": {"a": 4.055, "c": 32.625}, "sites": [["Mg", "1a", 0, 0, 0], ["Mg", "1a", 0, 0, 0.1967], ["Mg", "1a", 0, 0, 0.3936], ["Mg", "1a", 0, 0, 0.5906], ["Mg", "1a", 0, 0, 0.7954], ["Mg", "1b", "1/3", "2/3", 0.0983], ["Mg", "1b", "1/3", "2/3", 0.2952], ["Mg", "1b", "1/3", "2/3", 0.4921], ["Cd", "1b", "1/3", "2/3", 0.6917], ["Cd", "1b", "1/3", "2/3", 0.8963], ["S", "1a", 0, 0, 0.1215], ["S", "1a", 0, 0, 0.3184], ["S", "1a", 0, 0, 0.5153], ["S", "1a", 0, 0, 0.72], ["S", "1a", 0, 0, 0.9246], ["S", "1b", "1/3", "2/3", 0.023], ["S", "1b", "1/3", "2/3", 0.2199], ["S", "1b", "1/3", "2/3", 0.4169], ["S", "1b", "1/3", "2/3", 0.6135], ["S", "1b", "1/3", "2/3", 0.8181]], "relaxed_in": "r²SCAN", "starting_structure": "a calculated one from the Alexandria database"}, "ground_state": {"method": "r²SCAN", "program": "dft", "energy_above_hull_meV_per_atom": 21, "magnetic_order": "none"}, "notes_on_the_results": {"notes": ["Without the coupling, neither edge is a threefold level that lies clear of the other bands, so no split-off energy is given.", "Spins at the valence edge: the band's two branches lie within 1 meV of each other. Near Γ they have no splitting that is linear in k, or one with a coefficient under 0.05 eV Å.", "Spins at the conduction edge: the band's two branches lie within 1 meV of each other. Near Γ they have no splitting that is linear in k, or one with a coefficient under 0.05 eV Å."]}, "run_times": {"this_property": ["r²SCAN+SOC single point with band energies (20 atoms, 36 k-points, with a search for the band edges over many further k-points): 5.0 min on 16 vCPUs (AMD EPYC)."]}}